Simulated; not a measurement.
{"material": "amorphous Al₂O₃", "defect": "As in place of O", "method": "These results are calculated by density functional theory, in the hybrid HSE06 unless a key names another functional. The film is modelled by 6 periodic cells, with no surface, which were chosen from 8 for a low energy and a wide gap. First the learned potential PET-MAD-S 1.6 quenched them from the melt at about 60 K/ps, with springs to keep hot anions from pairing. r²SCAN then aged each by keeping whichever of over 100 local disturbances lowered it, and r²SCAN+rVV10 relaxed it to zero stress. Plain r²SCAN then relaxed its atoms once more. Each site is a random O atom of a cell. The film only relaxes about the defect, and isn't melted or annealed with it, so an impurity that was there during growth may be bonded otherwise. Our plane-wave PAW DFT code relaxed each charge at fixed volume and spin, first in r²SCAN (500 eV) from distorted starts and from the neighbouring charges' structures, and then in HSE06 (450 eV) from the best of those, at the k-point (¼, ¼, ¼), with Γ too for the band edges. Spin–orbit coupling and zero-point motion are left out. Charged cells have Kumagai and Oba's correction, and vertical levels that of Gake et al., both in our own code, with the film's dielectric constants from perturbation theory in r²SCAN, at Γ in one to three of its cells.", "known_error": "In our tests, mostly on vacancies, H and main-group guests in oxides and nitrides, a site's thermodynamic level in HSE06 moved by 0.05 eV in VASP at the same structures (root mean square), by 0.2 in a cell four times as large, and by 0.2 with 60% more starts, which moved a mean of six sites by 0.1. Most hardly moved, and a few by 1 eV or more. Those starts moved HSE06's vertical levels by 0.4 eV, and formation energies in both HSE06 and r²SCAN by 0.2, apart from two sites in Si₃N₄. Where we compared them, HSE06's gaps of such cells lay from about 1.5 eV under measured ones (SiO₂ and AlN) to about 1 over (Nb₂O₅), so whether a level near an edge is in a real film's gap isn't settled.", "check_against_measurements": "In HSE06, eleven vertical levels in amorphous oxides were 0.9 eV from measured absorption, photoemission and detrapping energies (root mean square), which misses our bar of 0.6, though an absorption also has the attraction that these leave out. The error in a change was 1.2 eV, against 2.1 for predicting none. HSE06's thermodynamic levels in two silicate glasses failed against redox potentials in melts: under 80% of pairs were in order, and changes were worse than predicting none. A melt compensates each charge and these cells don't, and the errors follow the defect's charge, by about 1 eV for each unit.", "definitions": "A level is the Fermi level at which two relaxed charges are equal in energy, whatever barrier lies between them. A vertical level keeps the atoms of its first charge, and has no attraction between electron and hole. Each method's edges are its own highest filled and lowest empty levels of the same cell with nothing added. They can be tail states, and they and the film's own traps can lie on the miscoordinated atoms that a fast quench leaves. U is the level at which a charge gains an electron less that at which it loses one. It is given only at sites where every carrier is on or beside the defect, so its mean needn't be the difference of the mean levels. A carrier counts as spread if under about half of it lies in a sphere of 15 atoms' volume. So small a cell can't hold a shallow, hydrogen-like state. A state with no unpaired electron is spin-restricted. Each method has its own state of each charge, which is the lowest that it found, except that one with a spread carrier has to be 0.7 eV lower to count, and one with a carrier trapped elsewhere 0.5 eV. Charges that weren't tried can be lower, as the film itself can trap further carriers. A bond is any contact within 0.45 Å of the covalent radii's sum that no third atom bridges at over 80°. Formation energies have the Fermi level at the method's own valence edge, and exchange atoms with black As and O₂ molecules. They leave out what the glass itself gained, where undoing the defect shows a gain. An atom's spin or share is that in its Voronoi cell.", "charges_tried": ["+1", "0", "−1"], "site": "5 of 6", "place_angstrom": [8.12, 8.06, 0.96], "bonds_of_the_O_that_was_there_in_r2scan": "Al at 1.75, Al at 1.79, Al at 1.82 Å", "the_host_cells_atoms_by_number_of_bonds_in_r2scan": {"Al": {"4": 24, "5": 18, "6": 2}, "O": {"2": 4, "3": 58, "4": 4}}, "structure_before_relaxing_made_from_the_r2scan_host": {"lattice_angstrom": [[10.76, 0.053, -0.124], [0.053, 10.451, 0.085], [-0.123, 0.085, 10.452]], "positions_angstrom": {"Al1": [5.57, 2.21, 2.63], "Al2": [6.56, 7.58, 10.44], "Al3": [8.26, 2.24, 7.97], "Al4": [1.29, 0.27, 4.81], "Al5": [3.82, 8.8, 1.04], "Al6": [1.55, 2.89, 6.32], "Al7": [9.18, 9.46, 0.87], "Al8": [4.74, 8.93, 8.48], "Al9": [1.46, 7.59, 5.53], "Al10": [5.71, 5.03, 8.74], "Al11": [4.79, 2.95, 6.31], "Al12": [0.52, 2.79, 3.82], "Al13": [7.01, 4.79, 1.19], "Al14": [9.42, 7.19, 7.05], "Al15": [5.37, 8.27, 4.06], "Al16": [2.75, 3.85, 2.06], "Al17": [10.48, 10.25, 8.64], "Al18": [10.44, 5.08, 5.86], "Al19": [2.83, 6.94, 2.74], "Al20": [4.54, 10.47, 5.92], "Al21": [7.46, 10.22, 8.78], "Al22": [10.41, 4.63, 1.31], "Al23": [8.62, 9.51, 6.16], "Al24": [3.4, 6.16, 10.21], "Al25": [3.14, 4.82, 4.74], "Al26": [3.12, 3.59, 9.37], "Al27": [5.78, 2.25, 10.0], "Al28": [2.93, 1.21, 8.31], "Al29": [8.92, 5.18, 9.27], "Al30": [6.13, 7.31, 6.44], "Al31": [8.54, 0.95, 3.16], "Al32": [6.01, 5.14, 3.85], "Al33": [3.06, 6.56, 7.48], "Al34": [6.32, 10.14, 1.97], "Al35": [1.05, 0.19, 1.58], "Al36": [1.97, 8.87, 8.66], "Al37": [7.49, 4.44, 6.65], "Al38": [0.41, 7.01, 9.93], "Al39": [7.26, 1.35, 5.45], "Al40": [3.32, 0.72, 3.01], "Al41": [8.61, 3.69, 3.66], "Al42": [7.81, 7.52, 2.64], "Al43": [0.09, 2.44, 9.64], "Al44": [0.0, 8.19, 3.4], "O45": [5.49, 1.46, 5.67], "O46": [1.37, 1.04, 3.14], "O47": [6.76, 8.82, 3.2], "O48": [6.01, 1.39, 1.1], "O49": [0.59, 1.65, 5.54], "O50": [2.71, 6.13, 5.79], "O51": [1.42, 7.17, 3.69], "O52": [3.29, 5.27, 3.04], "O53": [8.05, 2.66, 6.27], "O54": [7.42, 4.56, 4.71], "O55": [8.45, 0.11, 4.7], "O56": [7.04, 1.45, 9.08], "O57": [8.14, 3.91, 8.41], "O58": [0.55, 8.76, 9.71], "O59": [2.18, 8.19, 7.05], "O60": [5.66, 6.67, 4.78], "O61": [2.06, 6.72, 9.09], "O62": [5.58, 8.93, 0.88], "O63": [3.78, 5.03, 8.49], "O64": [10.69, 9.37, 1.88], "O65": [9.83, 6.63, 8.74], "O66": [9.94, 9.14, 7.24], "O67": [5.09, 0.41, 3.1], "O68": [5.96, 3.98, 10.24], "O69": [1.73, 2.61, 9.02], "O70": [7.2, 2.04, 3.66], "O71": [0.63, 9.15, 4.82], "O72": [3.06, 0.19, 4.79], "O73": [4.6, 7.49, 7.51], "O74": [3.69, 2.42, 2.53], "O75": [8.96, 9.92, 9.63], "O76": [0.31, 1.04, 0.32], "O77": [3.44, 9.02, 9.66], "O78": [9.87, 1.58, 8.32], "O79": [6.56, 5.89, 7.41], "O80": [1.49, 0.12, 8.21], "O81": [6.68, 6.2, 2.35], "O82": [2.82, 10.17, 1.64], "O83": [3.09, 4.43, 0.42], "O84": [3.17, 2.38, 6.88], "O85": [5.46, 9.03, 5.64], "O86": [3.96, 8.22, 3.06], "O87": [7.87, 7.94, 6.38], "O88": [8.11, 0.08, 1.75], "O89": [8.69, 4.37, 1.95], "O90": [10.12, 4.03, 10.1], "O91": [0.2, 6.18, 1.0], "O92": [7.58, 5.92, 10.23], "O93": [5.14, 6.53, 10.01], "O94": [4.21, 10.43, 7.67], "O95": [2.98, 7.2, 1.03], "O96": [8.94, 5.47, 6.64], "O97": [10.19, 4.22, 4.36], "O98": [4.72, 4.14, 5.0], "O99": [0.75, 4.2, 7.04], "O100": [7.59, 0.22, 7.0], "O101": [0.03, 6.78, 6.06], "O102": [9.26, 7.51, 3.5], "O103": [5.93, 3.94, 2.46], "O104": [5.82, 3.59, 7.51], "O105": [4.11, 2.1, 9.4], "O106": [0.99, 3.67, 2.22], "O107": [6.44, 8.82, 8.99], "O108": [2.01, 3.51, 4.68], "O109": [9.7, 2.19, 3.15], "As110": [8.12, 8.06, 0.96]}}, "gap_in_hse06_ev": 5.31, "gap_in_r2scan_ev": 4.22, "levels": [{"charges": "+1/0", "above_valence_edge_in_hse06_ev": 3.77, "below_conduction_edge_in_hse06_ev": 1.54, "above_valence_edge_in_r2scan_ev": 2.83}, {"charges": "0/−1", "above_valence_edge_in_hse06_ev": 2.84, "below_conduction_edge_in_hse06_ev": 2.47, "above_valence_edge_in_r2scan_ev": 2.03}, {"charges": "+1/−1", "above_valence_edge_in_hse06_ev": 3.31, "below_conduction_edge_in_hse06_ev": 2.0, "above_valence_edge_in_r2scan_ev": 2.43}], "vertical_levels": [{"from_charge": "+1", "to_charge": "0", "above_valence_edge_in_hse06_ev": 5.52, "below_conduction_edge_in_hse06_ev": -0.2, "notes_on_hse06": ["Here it lies within the conduction band."]}, {"from_charge": "0", "to_charge": "+1", "above_valence_edge_in_hse06_ev": 0.98, "below_conduction_edge_in_hse06_ev": 4.33}, {"from_charge": "0", "to_charge": "−1", "above_valence_edge_in_hse06_ev": 4.46, "below_conduction_edge_in_hse06_ev": 0.85}, {"from_charge": "−1", "to_charge": "0", "above_valence_edge_in_hse06_ev": 1.09, "below_conduction_edge_in_hse06_ev": 4.23}], "u_by_charge_in_hse06_ev": {"0": -0.93}, "states_in_hse06": [{"charge": "+1", "unpaired_electrons": 0, "carriers": "on or beside the defect", "lowest_of_the_charges_tried_at_fermi_levels": "below 3.31 eV", "formation_energy_in_r2scan_ev": 5.05, "correction_included_in_hse06_ev": 0.38, "bonds_of_the_added_As": "O at 1.88, Al at 2.33, Al at 2.44 Å", "new_bonds_between_anions": ["O92–As110 at 1.88 Å"], "unpaired_electrons_tried_in_either_method": [0, 2], "starts": {"HSE06": 1, "r²SCAN": 16}, "largest_force_ev_per_angstrom": 0.042, "relaxed_positions_of_atoms_that_moved_over_0.15_angstrom": {"Al2": [6.13, 7.94, 10.29], "Al7": [9.6, 10.06, 0.73], "Al8": [4.55, 9.0, 8.24], "Al13": [7.12, 4.76, 1.31], "Al17": [10.43, 10.17, 8.46], "Al29": [9.15, 5.0, 9.2], "Al41": [8.61, 3.58, 3.77], "O62": [5.48, 9.1, 0.85], "O65": [9.97, 6.47, 8.64], "O69": [1.76, 2.47, 9.22], "O76": [0.05, 0.9, 0.47], "O81": [6.78, 6.13, 2.49], "O89": [8.75, 4.22, 2.07], "O90": [10.18, 3.86, 10.14], "O91": [0.29, 6.03, 0.99], "O92": [8.1, 5.71, 10.5], "O94": [4.09, 10.51, 7.53], "O102": [9.2, 7.72, 3.69], "O107": [6.18, 9.04, 8.86], "As110": [8.5, 7.46, 0.34]}}, {"charge": "0", "unpaired_electrons": 1, "carriers": "on or beside the defect", "formation_energy_in_r2scan_ev": 7.89, "bonds_of_the_added_As": "Al at 2.37, Al at 2.38, Al at 2.48 Å", "atoms_with_most_spin": [{"atom": "As110", "spin": 0.58}, {"atom": "O92", "spin": 0.12, "from_the_added_atom_angstrom": 2.6, "bonds": "Al at 1.72, Al at 1.75 Å"}], "other_minima": [{"uncorrected_energy_over_this_in_hse06_ev": 0.11, "unpaired_electrons": 1}], "unpaired_electrons_tried_in_either_method": [1], "starts": {"HSE06": 2, "r²SCAN": 16}, "largest_force_ev_per_angstrom": 0.016, "relaxed_positions_of_atoms_that_moved_over_0.15_angstrom": {"Al1": [5.67, 2.31, 2.53], "Al2": [6.2, 7.86, 10.35], "Al4": [1.43, 0.33, 4.84], "Al7": [9.6, 9.96, 0.64], "Al8": [4.55, 8.96, 8.3], "Al10": [5.53, 5.04, 8.66], "Al13": [7.32, 4.97, 1.61], "Al17": [10.4, 10.18, 8.36], "Al18": [10.47, 5.03, 6.0], "Al19": [2.7, 7.0, 2.73], "Al21": [7.4, 10.19, 8.56], "Al23": [8.62, 9.29, 5.82], "Al26": [3.41, 3.47, 9.53], "Al27": [5.75, 2.13, 9.86], "Al29": [8.93, 4.98, 9.34], "Al35": [1.11, 0.31, 1.69], "Al40": [3.42, 0.84, 2.97], "Al41": [8.66, 3.59, 3.87], "Al42": [7.89, 7.66, 2.96], "Al44": [-0.03, 8.4, 3.55], "O46": [1.48, 1.15, 3.19], "O48": [6.18, 1.48, 1.03], "O51": [1.26, 7.2, 3.69], "O56": [6.99, 1.41, 8.86], "O58": [0.39, 8.76, 9.68], "O60": [5.54, 6.64, 4.87], "O62": [5.48, 9.07, 0.88], "O64": [10.8, 9.51, 2.02], "O65": [9.76, 6.48, 8.76], "O66": [9.88, 9.02, 7.08], "O67": [5.17, 0.55, 3.02], "O68": [5.28, 3.81, 9.92], "O69": [1.85, 2.52, 9.23], "O71": [0.79, 9.22, 4.92], "O72": [3.18, 0.27, 4.71], "O74": [3.78, 2.53, 2.46], "O75": [8.9, 10.06, 9.41], "O76": [0.07, 0.9, 0.43], "O81": [6.89, 6.23, 2.78], "O89": [8.89, 4.39, 2.23], "O90": [10.12, 3.86, 10.19], "O91": [0.3, 6.05, 1.0], "O92": [7.63, 5.4, 10.43], "O94": [4.06, 10.42, 7.51], "O97": [10.24, 4.14, 4.53], "O99": [0.78, 4.16, 7.19], "O100": [7.62, 0.07, 6.79], "O102": [9.16, 8.11, 4.07], "O104": [5.82, 3.67, 7.35], "O105": [4.1, 1.74, 9.43], "O107": [6.22, 8.95, 8.87], "As110": [8.57, 7.7, 0.69]}}, {"charge": "−1", "unpaired_electrons": 0, "lowest_of_the_charges_tried_at_fermi_levels": "above 3.31 eV", "formation_energy_in_r2scan_ev": 9.91, "correction_included_in_hse06_ev": -0.05, "bonds_of_the_added_As": "Al at 2.33, Al at 2.35, Al at 2.36 Å", "other_minima": [{"uncorrected_energy_over_this_in_hse06_ev": 0.08, "unpaired_electrons": 0}], "unpaired_electrons_tried_in_either_method": [0], "starts": {"HSE06": 2, "r²SCAN": 9}, "largest_force_ev_per_angstrom": 0.041, "relaxed_positions_of_atoms_that_moved_over_0.15_angstrom": {"Al2": [6.15, 7.91, 10.35], "Al3": [8.34, 2.13, 7.83], "Al5": [3.67, 8.93, 0.81], "Al7": [9.3, 9.54, 0.82], "Al8": [4.55, 9.01, 8.16], "Al10": [5.79, 5.01, 8.92], "Al13": [7.24, 4.93, 1.51], "Al15": [5.32, 8.18, 4.22], "Al20": [4.57, 10.55, 5.79], "Al26": [3.36, 3.5, 9.45], "Al27": [5.63, 2.07, 9.94], "Al29": [8.86, 4.96, 9.34], "Al30": [6.19, 7.21, 6.61], "Al36": [1.84, 8.76, 8.63], "Al41": [8.66, 3.59, 3.81], "Al42": [7.81, 7.57, 2.85], "Al44": [-0.05, 8.3, 3.51], "O47": [6.6, 8.8, 3.21], "O53": [8.17, 2.6, 6.13], "O57": [8.4, 3.81, 8.19], "O60": [5.72, 6.63, 4.98], "O62": [5.41, 9.06, 0.91], "O64": [10.71, 9.48, 1.99], "O65": [9.8, 6.4, 8.71], "O68": [5.12, 3.72, 9.95], "O75": [8.89, 10.07, 9.59], "O77": [3.39, 9.04, 9.5], "O79": [6.72, 5.92, 7.69], "O81": [6.72, 6.18, 2.7], "O86": [3.8, 8.14, 3.44], "O87": [7.83, 7.97, 6.53], "O89": [8.84, 4.39, 2.15], "O91": [0.43, 6.05, 1.02], "O92": [7.3, 4.93, 10.21], "O94": [4.02, 10.48, 7.44], "O96": [8.89, 5.55, 6.44], "O102": [9.16, 7.86, 3.85], "O104": [5.93, 3.7, 7.39], "O105": [3.99, 1.66, 9.47], "O107": [6.16, 9.06, 8.9], "As110": [8.48, 7.38, 0.59]}}]}